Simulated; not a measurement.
{"series": "Al(CH3)2Cl* → Al(CH3)Cl* + CH3* on γ-TiAl(110)", "what_changes": "the layer that covers the face", "about": "These values are gathered from the members' own records, and the series may have further members that aren't given here. A pair of members is compared in the methods that have both. The methods disagree on it if two put it in opposite orders, each by more than any stated margin, and it's otherwise too close to tell if one is within that margin. Signs are counted likewise. A percentage is null where the mean size is within the margin. Agreement between methods doesn't show that they're right.", "quantities": [{"quantity": "the top above the free molecule, in eV", "methods_and_checks": ["Plane-wave PAW DFT. rev-vdW-DF2 made the structures and vibrations, from starts that learned potentials proposed, and r²SCAN+rVV10, optB88-vdW and RPBE are single points on those structures. optB88-vdW is close kin to rev-vdW-DF2, so their agreement shows little. RPBE has no dispersion, so it binds large fragments too weakly, to the slab and to each other. A star marks what is adsorbed. Energies are electronic, with no zero-point energy unless they say so. PET-MAD ran with D3 dispersion. A covered cell keeps its whole layer, and no barrier to getting through that is counted. Against 15 barriers of small molecules on Ru, Rh, Ir and NiAl, derived from measurements (three are those of functionals that match molecular beams, one of them RPBE), the mean absolute error was 0.41 eV (46% of the mean size) in rev-vdW-DF2, 0.50 (55%) in r²SCAN+rVV10, 0.35 (39%) in optB88-vdW and 0.16 (18%) in RPBE. On average rev-vdW-DF2 put the 7 from the gas 0.56 eV (77%) too low, the 5 splittings on the surface 0.29 eV (31%) too low and the 3 recombinations 0.28 eV (22%) too high. In rev-vdW-DF2, 29 differences between them of over 0.2 eV (0.87 on average) were 58% off, and 86% had the right sign. So rev-vdW-DF2 missed our pass mark (0.2 eV and 25%, with differences under 50% off and 85% right in sign). RPBE met it. Trends between faces are barely tested. No measured case had a halogen, a precursor or a large ligand, or was on Mo or a silicide. That check is of clean faces. Among spectators only two values were checked, water's binding among O on Ru and CO's barrier to burning among O on Rh (with 0.44 of a layer, against the measured 0.5), and the mean absolute error was 0.18 eV (20% of the mean size) in rev-vdW-DF2, 0.33 (37%) in r²SCAN+rVV10, 0.18 (21%) in optB88-vdW and 0.27 (30%) in RPBE. These are too few for a pass."], "members": [{"member": "none", "rev-vdW-DF2": -1.22, "r²SCAN+rVV10": -1.37, "optB88-vdW": -1.21, "RPBE": -0.42}, {"member": "CH3CH(CH3)O*, 5 in the cell, or 3.7 a nm²", "note": "On the lowest proposed path DFT found no saddle, and its start relaxed straight to the products. Its own record lists doubts. ", "rev-vdW-DF2": -0.23, "r²SCAN+rVV10": -0.48, "optB88-vdW": -0.34, "RPBE": 1.71}, {"member": "N(CH3)2*, 6 in the cell, or 4.4 a nm²", "rev-vdW-DF2": 0.58, "r²SCAN+rVV10": 0.25, "optB88-vdW": 0.57, "RPBE": 2.79}, {"member": "I*, 9 in the cell, or 6.6 a nm²", "note": "Its own record lists doubts. ", "rev-vdW-DF2": 1.11, "r²SCAN+rVV10": 0.83, "optB88-vdW": 1.43, "RPBE": 3.11}, {"member": "Br*, 10 in the cell, or 7.3 a nm²", "note": "Its own record lists doubts. ", "rev-vdW-DF2": -0.34, "r²SCAN+rVV10": -0.49, "optB88-vdW": -0.35, "RPBE": 1.16}, {"member": "CH3*, 12 in the cell, or 8.8 a nm²", "note": "Its own record lists doubts. ", "r²SCAN+rVV10": -0.13, "optB88-vdW": 0.18, "RPBE": 2.01}, {"member": "Cl*, 12 in the cell, or 8.8 a nm²", "note": "The saddle's mode hardly changes the reacting Al–C distance, so it's mainly another motion, such as a turn, a slide or an approach to the slab. Its own record lists doubts. ", "r²SCAN+rVV10": 1.16, "optB88-vdW": 1.63, "RPBE": 3.59}, {"member": "Al*, 24 in the cell, or 17.5 a nm²", "note": "Its own record lists doubts.", "r²SCAN+rVV10": -0.65, "optB88-vdW": -0.59, "RPBE": 0.27}, {"member": "F*, 24 in the cell, or 17.5 a nm²", "note": "The reactants are still whole on both sides of this saddle, so it only changes how they're bound. Its own record lists doubts. ", "rev-vdW-DF2": -0.11, "r²SCAN+rVV10": -0.26, "optB88-vdW": -0.29, "RPBE": 0.49}, {"member": "Ti*, 26 in the cell, or 19.0 a nm²", "note": "On the lowest proposed path DFT couldn't converge this step's saddle, so the barrier is only an estimate, which may be too high or too low. Its own record lists doubts. ", "r²SCAN+rVV10": -4.94, "optB88-vdW": -4.45, "RPBE": -3.33}]}]}